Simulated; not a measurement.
{"material": "amorphous Ge₁₁Si₁₀Te₇₉", "family": "chalcogenide glasses", "design": {"Ge": 11, "As": 0, "Sb": 0, "Si": 10, "Ga": 0, "chalcogens": {"Te": 100}}, "nominal_atomic_percent": {"Ge": 11, "Si": 10, "Te": 79.0}, "method": "A learned potential (a NEP fitted to r²SCAN-D3) cooled 16 melts of about 400 atoms from 1400 K at 0.5 K/ps in LAMMPS. The melts were cooled under 0.1 GPa, which was then released. The densities and neighbours are the potential's, at 300 K, over the 16 that stayed amorphous. The mean coordination counts an atom's neighbours, which lie within 1.18 times the sum of the covalent radii. The neighbours are counted in the same way. The rest are means over small cells, which the potential quenched faster. r²SCAN-D3 in the DFT code relaxed the atoms without spin, in a cell whose volume the potential had set, and HSE06 was run on the result. A gap lies between a cell's highest filled and lowest empty levels at Γ. The gap without tail states leaves about four orbitals per hundred atoms out of each band. The formation energy is from the elements' crystals, with no correction. The quench is many orders of magnitude faster than any real melt's, and the glass has no hydrogen or pores, so a deposited film may be denser or lighter. This composition may crystallise or unmix when it is really melted. In tests r²SCAN-D3 lowered the potential's resting cells by 20 to 75 meV/atom, so the potential's structures are approximate.", "check_against_measurements": {"summary": "This method's density was compared with 44 bulk chalcogenide glasses. It was 5% low on average and 12% low at worst, and a change between any two was off by 4.4% (root mean square). Between like glasses of one series it did no better than keeping the volume of an atom constant. The error follows the composition, for a reason that is unchecked. Ge–As–Se glasses with at most 25% Ge and at least 60% Se were 6 to 10% too light and GeS₂ 12%, while selenides with 33 to 40% Ge were within 2%, glasses with Ga within about 3%, and tellurides 0 to 5% too light. The number density is the same quantity over the known mean mass, so it has the same errors. No deposited film was compared, and nor was any gap, formation energy or coordination number.", "properties": {"density": {"bar": "met", "least_change_taken_as_resolved": "13%"}, "number density": {"bar": "met", "least_change_taken_as_resolved": "13%"}}}, "density_g_per_cm3": {"mean": 5.126, "standard_error": 0.007}, "atoms_per_nm3": {"mean": 27.661, "standard_error": 0.039}, "mean_coordination": {"mean": 2.561, "standard_error": 0.007}, "formation_energy_ev_per_atom": {"mean": 0.061, "standard_error": 0.003}, "r2scan_gap_ev": {"mean": 0.379, "standard_error": 0.071}, "r2scan_gap_without_tail_states_ev": {"mean": 1.032, "standard_error": 0.015}, "hse06_gap_ev": {"mean": 0.581, "standard_error": 0.103}, "hse06_gap_without_tail_states_ev": {"mean": 1.38, "standard_error": 0.017}, "each_glass_density_g_per_cm3": [5.148, 5.162, 5.14, 5.113, 5.108, 5.166, 5.15, 5.124, 5.134, 5.132, 5.139, 5.092, 5.076, 5.123, 5.143, 5.066], "neighbours": {"Ge": {"Ge": {"number": 0.131, "distance_angstrom": 2.535}, "Si": {"number": 0.047, "distance_angstrom": 2.439}, "Te": {"number": 3.757, "distance_angstrom": 2.655}}, "Si": {"Ge": {"number": 0.052, "distance_angstrom": 2.439}, "Si": {"number": 0.116, "distance_angstrom": 2.363}, "Te": {"number": 3.833, "distance_angstrom": 2.541}}, "Te": {"Ge": {"number": 0.523, "distance_angstrom": 2.655}, "Si": {"number": 0.485, "distance_angstrom": 2.541}, "Te": {"number": 1.179, "distance_angstrom": 2.878}}}, "small_cells": {"asked": 6, "relaxed": 6, "with_hse06": 6, "whose_relaxation_ended_early": 0, "with_crystalline_order": 0}, "run_times": ["a learned potential's quench at 0.5 K/ps in LAMMPS, 4 melts to a run, 4 runs (400 atoms): 4,517 to 6,653 s each on 4 vCPUs (AMD EPYC, Intel Xeon).", "a learned potential's quench of 6 small cells in LAMMPS (81 atoms): 296 s on 4 vCPUs (AMD EPYC).", "r²SCAN-D3 relaxation, 6 runs (81 atoms): 130 to 571 s each on 16 vCPUs (AMD EPYC).", "r²SCAN-D3 single point, 6 runs (81 atoms): 11 to 19 s each on 16 vCPUs (AMD EPYC).", "HSE06 single point, 6 runs (81 atoms): 30 to 62 s each on 16 vCPUs (AMD EPYC, Intel Xeon)."]}